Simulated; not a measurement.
{"formula": "AgInGeSe4", "space_group": "I-4", "property": "surface energy and band edges", "of": {"face": "(1 1 2)", "terminations": ["Se, with Se at 0.14 Å and 2 Se at 0.39 Å beneath it as cut", "AgInGe, with 2 Se at 0.66 Å beneath it as cut"]}, "method": {"name": "r²SCAN+rVV10 on a slab", "program": "dft"}, "notes": ["The cut breaks 1.8 Ag–Se (2.65 Å), 1.8 Ge–Se (2.37 Å) and 1.8 In–Se (2.61 Å) bonds per nm², for the two new faces together.", "The slab's two sides differ, so its energy and stress are their means, and any pair of numbers is in the order of the terminations.", "The slab is bare and stoichiometric. A learned potential (PET-OMat) chose its cut.", "The remaining notes are on the crystal's structure and ground state.", "r²SCAN+rVV10 puts Cu's and Ag's filled d levels too high, so such a compound's gap is typically 0.6 to 1.1 eV too narrow, and can close."], "caution": "Some of these results are doubtful; see the notes after them.", "values": {"mean_surface_energy_J_per_m2": null, "ionisation_energy_eV": null, "electron_affinity_eV": null}, "structure": {"cell": {"a": 5.772, "c": 10.904}, "sites": [["Ag", "2a", 0, 0, 0], ["In", "2c", 0, 0.5, 0.25], ["Ge", "2b", 0, 0, 0.5], ["Se", "8g", 0.2012, 0.2572, 0.6324]], "relaxed_in": "r²SCAN+rVV10", "starting_structure": "a calculated one from the Materials Project", "slab": {"atoms": 42, "thickness_A": 19.6, "surface_cell": {"a": 6.81, "b": 8.16, "gamma": 90.0}}}, "ground_state": {"method": "r²SCAN+rVV10", "program": "dft", "energy_above_hull_meV_per_atom": 0, "magnetic_order": "none"}, "notes_on_the_results": {"notes": ["As cut, the slab has an electric field inside, from a polar cut or from charge that passes between its sides, and it wasn't relaxed. Another termination of this face needn't have one. Such a field tilts a slab's levels, and makes its energy depend on its thickness. So its figures are unreliable, and none is given as a value."], "on_the_method": {"known_error": "None applies, since it gives no value."}}, "run_times": {"this_property": ["The learned potential PET-OMat, first guess at the structure, which DFT may not use (7 atoms): 10 s on 4 vCPUs (AMD EPYC).", "The learned potential PET-OMat, screening and relaxations of candidate slabs, 5 runs (at most 128 atoms): from 88 s (1 face) to 5.6 min (14 faces) on 16 vCPUs (AMD EPYC), summing to 13 min.", "r²SCAN+rVV10 single point, 28 runs: from 10 s (14 atoms, 44 k-points) to 11 min (112 atoms, 24 k-points, cell with vacuum) on 16 vCPUs (AMD EPYC), summing to 68 min.", "r²SCAN+rVV10 single point, 6 runs: from 11 s (7 atoms, 54 k-points) to 25 s (14 atoms, 36 k-points) on 4 vCPUs (AMD EPYC), summing to 96 s.", "r²SCAN+rVV10 relaxation in a fixed cell, 3 runs (cell with vacuum): from 4.8 min (56 atoms, 6 k-points, 17 steps) to 14 min (84 atoms, 18 k-points, 14 steps) on 16 vCPUs (AMD EPYC), summing to 24 min.", "r²SCAN+rVV10 single point with band energies, 2 runs (7 atoms, bands at 1 k-point): 9 s (4×4×4 k-mesh) and 9 s (75 k-points) on 4 vCPUs (AMD EPYC).", "HSE06 single point with band energies (7 atoms, 75 k-points, bands at 2 k-points): 25 s on 16 vCPUs (AMD EPYC).", "Together these used 28 vCPU-hours.", "These runs were for 9 cuts of its faces together."]}}